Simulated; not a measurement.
{"formula": "CaMg7Zn5", "space_group": "Imm2", "property": "optical response and colour of a metal", "method": {"name": "r²SCAN", "program": "dft", "known_error": "In our tests on 21 metals, its reflectance near 633 nm missed the measured one by 4 percentage points in the median, but by 19 to 28 in copper, TiN and AuAl₂, and in an earlier test by 38 in VN."}, "notes": ["The spectrum is that of independent particles, without local fields or spin–orbit coupling. The free electrons' damping isn't calculated, but taken as 0.1 eV. The transitions between bands are smeared by 0.1 eV, and their lifetimes, which would smooth peaks and dips, are left out.", "A reflectance is a flat surface's at normal incidence, and the colour is that of its mirror reflection in daylight. They and ε are means over polarisations. The film is free-standing and has that mean ε, and the sunlight is AM1.5G. The sphere is far smaller than the wavelength, and a value for a range is a mean over photon energy.", "The lowest plasmon is taken as the first energy at which ε₁ rises through zero with an ε₂ under 2, or under 5 if that zero is sharp. The strongest peak of energy loss can lie far higher. Over 8 eV ε₁ often grazes zero, so the plasmon can be many eV wide, and another zero could have counted. Its energy hasn't been tested against measurement."], "values": {"unscreened_plasma_energy_of_free_electrons_eV": 5.18, "least_unscreened_plasma_energy_over_polarisations_eV": 4.86, "polarisation_of_plasmon_and_onset": "along a", "lowest_plasmon_eV": 11.44, "interband_onset_eV": null, "reflectance_percent": {"450 nm": 79, "550 nm": 80, "633 nm": 79, "650 nm": 79}, "permittivity_at_633_nm": {"ε1": -25, "ε2": 22}, "interband_ε2": {"0.5 eV": 140, "0.75 eV": 75, "1 eV": 53, "1.25 eV": 50, "1.5 eV": 37, "2 eV": 21, "3 eV": 7.4, "5 eV": 1.8}, "plasmonic_quality_−ε1/ε2_at_633_nm": 1.1, "colour_CIELAB": {"L*": 91, "a*": -1, "b*": 0, "C*": 1}, "sunlight_absorbed_by_an_opaque_piece_percent": 20, "daylight_through_a_10_nm_film_percent": 18, "width_of_hyperbolic_range_eV": 0.0, "absorption_of_a_small_sphere_in_water_um2_per_um3": {"400 to 700 nm": 9.2, "700 to 1350 nm": 2.4}, "mean_interband_ε2_from_800_to_2500_nm": 64}, "structure": {"cell": {"a": 5.404, "b": 9.592, "c": 9.722}, "sites": [["Ca", "2a", 0, 0, 0], ["Mg", "2a", 0, 0, 0.3393], ["Mg", "2a", 0, 0, 0.6442], ["Mg", "2b", 0, 0.5, 0.2705], ["Mg", "4d", 0, 0.295, 0.4964], ["Mg", "4d", 0, 0.3481, 0.9892], ["Zn", "2b", 0, 0.5, 0.7111], ["Zn", "8e", 0.2495, 0.2561, 0.7434]], "relaxed_in": "r²SCAN", "starting_structure": "a calculated one from the Alexandria database"}, "ground_state": {"method": "r²SCAN", "program": "dft", "energy_above_hull_meV_per_atom": 10, "magnetic_order": "none"}, "notes_on_the_results": {"notes": ["The free electrons' plasma energy is 5.18 eV (5.7 along a, 4.9 along b and 4.9 along c). The plasmon is given for light polarised along a, where the crystal conducts best. With the transitions between bands, the lowest plasmon lies at 11.44 eV, where that polarisation's ε₁ rises through zero and ε₂, with the free electrons' part, is 0.26.", "For light polarised along a, the ε₂ of the transitions between bands is already over 1 at 0.3 eV, the lowest energy that is looked at, so no onset is given. A clear window, in which it stays under 1 just above the plasmon, is looked for only where the plasmon lies under 5 eV.", "The absorption of a small sphere of it in water has no strong, clear peak between 0.5 and 5 eV, but rises to 209 μm² per μm³ by 5 eV. The sphere's plasmon needs ε₁ near −3.5 and a small ε₂."]}, "run_times": {"this_property": ["r²SCAN single point with independent-particle optics (13 atoms, 256 k-points, 128-point k-mesh for the optics, 150 bands, k·p interpolation between the k-points): 2.4 min on 4 vCPUs (AMD EPYC)."]}}